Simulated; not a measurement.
{"formula": "Rb3NaNp3S8", "space_group": "R-3m", "property": "band gap", "method": {"name": "HSE06, without phonons or spin–orbit coupling", "program": "dft", "known_error": "We have no test on such magnets, and in our tests on four magnetic dioxides of actinides HSE06 missed the measured gap by 0.3 eV on average."}, "notes": ["Whether the gap is direct is judged in the zone of the magnetic cell, which is twice as large as the crystal's primitive cell and folds its bands.", "Spin–orbit coupling, which is left out, splits a partly filled f shell, and may change this gap markedly.", "The remaining notes are on the crystal's structure and ground state.", "A partly filled 5f shell has several states in r²SCAN, and a calculation can end in one that is up to 0.1 eV per atom above the lowest, with another gap and another ranking of the magnetic orders.", "The ground state's moments on neptunium are the spins alone, without the orbital moments that spin–orbit coupling brings. The real moments on neptunium, and their order, may be quite different, or they may vanish.", "r²SCAN puts the filled 5f levels of neptunium too high and the empty ones too low, so the real gap may be much wider than r²SCAN's.", "r²SCAN+rVV10 can choose the wrong magnetic order, or give one to a crystal that really has none."], "values": {"band_gap_eV": 2.31, "gap_type": "indirect", "least_direct_gap_eV": 2.35, "band_gap_with_spin_orbit_eV": null}, "structure": {"cell": {"a": 8.116, "c": 22.726}, "sites": [["Rb", "9d", 0.5, 0, 0.5], ["Na", "3a", 0, 0, 0], ["Np", "9e", 0.5, 0, 0], ["S", "6c", 0, 0, 0.2677], ["S", "18h", 0.1559, 0.8441, 0.6038]], "relaxed_in": "r²SCAN+rVV10", "starting_structure": "a calculated one from the Alexandria database"}, "ground_state": {"method": "r²SCAN+rVV10", "program": "dft", "energy_above_hull_meV_per_atom": 52, "band_gap_eV": 1.08, "band_gap_with_spin_orbit_eV": 0.97, "magnetic_order": "antiferromagnetic"}, "notes_on_the_results": {"notes": ["HSE06 with spin–orbit coupling isn't set up here for magnets. The change that the coupling makes in r²SCAN+rVV10 would leave a gap of 2.20 eV, but what it does to this partly filled shell there needn't hold in HSE06."]}, "run_times": {"this_property": ["HSE06 single point with band energies, with its SCF unconverged, 2 runs (30 atoms, 8 k-points, bands at 4 k-points, spin-polarised): 3.9 to 6.9 min each on 32 vCPUs (Intel Xeon).", "PBEsol+U single point, 2 runs (30 atoms, 4 k-points, spin-polarised): 99 s to 6.9 min each on 4 vCPUs (Intel Xeon).", "PBEsol+U search for the lowest filling of the orbitals (30 atoms, 4 k-points, spin-polarised, light settings): 15 min on 4 vCPUs (Intel Xeon).", "HSE06 single point with band energies (30 atoms, 8 k-points, bands at 4 k-points, spin-polarised): 18 min on 32 vCPUs (AMD EPYC).", "Together these used 17 vCPU-hours."]}}